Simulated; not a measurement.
{"step": "Ir(CH2CHCH2)(CO)* → Ir(CO)* + CH2CHCH2*", "face": "Ir(100)", "about": "Part of a network of reactions for the thermal atomic layer deposition of Ir on itself. The slab was cut from the crystal at rev-vdW-DF2's lattice (a = 3.859 Å), and is 7.7 Å thick, with its lowest 60% of atoms held. In rev-vdW-DF2 its surface energy is 22% above that of the lowest face that was tried, (111). In rev-vdW-DF2's tests of this slab with Cl, CO and an adatom, a finer k-mesh than the energies' moved an energy of adsorption by up to 0.009 eV (0.5%), a wider cell (where the site was the same) by 0.02 eV (0.9%), and more held layers by 0.06 eV (3.3%), where the percentages are of those energies' mean size. This face is as it was cut. A real clean Ir(100) takes on a denser, nearly hexagonal top layer, which many adsorbates undo, and which wasn't calculated.", "method": "Plane-wave PAW DFT in our DFT code. rev-vdW-DF2 made the structures and vibrations, from starts that learned potentials proposed, and r²SCAN+rVV10, optB88-vdW and RPBE are single points on those structures. optB88-vdW is close kin to rev-vdW-DF2, so their agreement shows little, and RPBE has no dispersion, so it binds large fragments too weakly. A star marks what is adsorbed. Each fragment is alone in its cell on a clean face, where a film that grows is crowded and rough. Energies are electronic, with no zero-point energy unless they say so. The slab is Ir80, with its lowest 48 atoms held, in a cell of 1.19 nm² by 25 Å, with a dipole correction. Its k-mesh is 2×2 shifted for structures and 3×3 shifted for energies, which are extrapolated from a Gaussian smearing of 0.2 eV. Each energy had a search for lower electronic states. rev-vdW-DF2's also tested for a magnet, and the other methods have spin only where it found one. Wavenumbers are with the slab held still, so by the reduced mass the stretch of a bond to one of its atoms is too low, by up to about half where that atom is much the lighter. Reactants and products are each at their lowest found, and apart, from runs that aren't among those timed here. Atoms count as bonded within 1.22 times the sum of their covalent radii plus 0.1 Å, and hollows of different stacking aren't told apart.", "search": "The learned potential PET-MAD began 64 scans, and refined the lowest. Another learned potential climbed from 32 copies of the lowest tops. DFT tried 3 of the lowest paths, and a lower one may exist. Moves between sites and conformers are taken to be faster than the step. One calculator jumped between all these structures, which is the likely cause of any warning on its trajectory's energy.", "known_errors": ["Against 15 barriers of small molecules on Ru, Rh, Ir and NiAl, derived from measurements (three are those of functionals that match molecular beams, one of them RPBE), the mean absolute error was 0.41 eV (46% of the mean size) in rev-vdW-DF2, 0.50 (55%) in r²SCAN+rVV10, 0.35 (39%) in optB88-vdW and 0.16 (18%) in RPBE. On average rev-vdW-DF2 put the 7 from the gas 0.56 eV (77%) too low, the 5 splittings on the surface 0.29 eV (31%) too low and the 3 recombinations 0.28 eV (22%) too high. In rev-vdW-DF2, 29 differences between them of over 0.2 eV (0.87 on average) were 58% off, and 86% had the right sign. So rev-vdW-DF2 missed our pass mark (0.2 eV and 25%, with differences under 50% off and 85% right in sign). RPBE met it. Trends between faces are barely tested. No measured case had a halogen, a precursor or a large ligand, or was on Mo or a silicide.", "In all 26 whole reactions that were checked against tabulated enthalpies (of metal halides, carbonyls and RuO₄), all four methods put the way from the gaseous precursor to the film too far uphill, by a mean 1.6 to 1.9 eV a molecule (47% to 57% of the mean size). Their spread doesn't show this error, and how it's shared among the steps is unknown.", "A random 162 steps were searched again on PET-MAD alone, about three times as hard and from another seed. In rev-vdW-DF2 its top was over 0.1 eV lower (about 14% of a typical barrier) in 24, and that much higher in 11. Only 10 of the lower ones were converged saddles that lead to the products, and those were at most 0.5 eV lower.", "As a test of the program alone, VASP made r²SCAN+rVV10 single points on the same structures for 1099 steps of smaller fragments without spin. Its barriers differed from our DFT code's by a mean 0.004 eV (0.6% of their mean size), and by at most 0.03."], "outcome": "The top is a saddle that was converged on DFT's forces, with a negative curvature along its mode. DFT relaxations from its two sides gave the structures before and after it. Those could stop at 0.05 eV/Å, so either may be a shelf and no true minimum.", "top_above_the_reactants_eV": {"rev-vdW-DF2": 0.35, "r²SCAN+rVV10": 0.38, "optB88-vdW": 0.31, "RPBE": 0.31, "range": "0.07 eV, 21% of their mean size (0.07 eV without RPBE)"}, "reaction_energy_eV": {"rev-vdW-DF2": -0.03, "r²SCAN+rVV10": 0.02, "optB88-vdW": -0.09, "RPBE": -0.16, "range": "0.18 eV, of values near zero (0.11 eV without RPBE)", "signs": "too near zero to tell"}, "rates": {"about": "By transition-state theory, at kT/h over the highest in free energy of the top and the two sides, with no tunnelling, diffusion or count of equivalent paths. Where two fragments meet, a constant is per site, and is to be multiplied by both coverages. The adsorbate's atoms vibrate harmonically on a rigid slab, with imaginary modes and those under 50 cm⁻¹ raised to that, which understates the entropy of what is loosely bound.", "°C": [200, 300, 400], "forward": {"rev-vdW-DF2_zero_point_change_to_the_top_eV": -0.02, "rev-vdW-DF2_prefactor_over_the_top_at_300_°C_per_s": "1.3e+13", "log10_rate_constant_per_s": {"rev-vdW-DF2": [9.5, 10.2, 10.7], "r²SCAN+rVV10": [9.2, 9.9, 10.4], "optB88-vdW": [9.9, 10.5, 10.9], "RPBE": [10.0, 10.6, 11.0], "range": [0.8, 0.7, 0.6], "range_without_RPBE": [0.7, 0.6, 0.5]}}, "backward": {"rev-vdW-DF2_zero_point_change_to_the_top_eV": -0.05, "rev-vdW-DF2_prefactor_over_the_top_at_300_°C_per_s": "4.7e+12", "log10_rate_constant_per_s": {"rev-vdW-DF2": [9.0, 9.7, 10.2], "r²SCAN+rVV10": [9.2, 9.9, 10.3], "optB88-vdW": [8.8, 9.5, 10.0], "RPBE": [8.1, 9.0, 9.5], "range": [1.1, 0.9, 0.8], "range_without_RPBE": [0.4, 0.4, 0.3]}}}, "in_rev-vdW-DF2": {"apart": {"Ir(CH2CHCH2)(CO)*": "Ir to 4 Ir; C to 1 Ir (×3)", "Ir(CO)*": "Ir to 4 Ir", "CH2CHCH2*": "C to 1 Ir (×3)"}, "along_the_path": {"before": {"eV_against_the_top_on_the_structures_mesh": -0.36, "parting_Ir1–C7_Å": 2.47, "bonded": "Ir to 4 Ir; C to 1 Ir (×3)"}, "top": {"eV_against_the_top_on_the_structures_mesh": 0.0, "parting_Ir1–C7_Å": 3.2, "bonded": "Ir to 4 Ir; C to 1 Ir (×2); C to 2 Ir"}, "after": {"eV_against_the_top_on_the_structures_mesh": -0.34, "parting_Ir1–C7_Å": 4.26, "bonded": "Ir to 4 Ir; C to 1 Ir (×2)"}}, "at_the_top": {"bonds_to_the_slab_Å": {"Ir1–Ir(s)": [2.58, 2.6, 2.63, 2.67], "C2–Ir(s)": [2.13], "C5–Ir(s)": [2.16], "C7–Ir(s)": [2.38, 2.39]}, "own_bonds_Å": {"C2–C5": 1.48, "C5–C7": 1.46, "Ir1–C10": 1.85, "C10–O11": 1.16}, "bader_charge_e": -0.2, "bader_charges_e": {"Ir1": 0.1, "C2": -0.11, "C5": -0.08, "C7": -0.18, "C10": 0.91, "O11": -1.09}, "work_function_eV": {"clean": 5.81, "with_it": 5.31}, "d_band_centre_of_the_bonded_atoms_when_clean_eV": -2.02, "largest_move_of_a_slab_atom_Å": 0.1, "wavenumbers_cm-1": "168i 28 55 91 100 129 132 150 259 389 409 430 438 504 505 633 708 815 886 934 986 1019 1112 1149 1301 1321 1389 1967 2492 2948 3005 3026 3079", "structure_Å": "Ir1 0.00 0.00 1.79; C2 -4.19 0.77 2.12; H3 -3.29 1.24 2.55; H4 -5.10 1.17 2.57; C5 -4.14 -0.71 2.12; H6 -4.95 -1.24 2.62; C7 -2.86 -1.42 2.03; H8 -2.82 -2.42 2.45; H9 -2.01 -0.76 2.39; C10 0.92 0.84 3.16; O11 1.51 1.37 4.00; Ir(s) -1.46 -1.46 0.09; Ir(s) -1.45 1.33 0.04; Ir(s) 1.28 -1.45 0.06; Ir(s) 1.31 1.36 0.03; Ir(s) -4.20 1.31 0.06; Ir(s) -4.21 -1.43 0.08"}}, "run_times": ["a search for a fragment's poses with the learned potential PET-MAD (91 atoms): 1,181 s on 16 vCPUs (AMD EPYC).", "a search for a step's saddles with the learned potential PET-MAD (91 atoms): 3,230 s on 16 vCPUs (AMD EPYC).", "rev-vdW-DF2 search for a saddle and its ends in our DFT code, with the learned potential PET-MAD choosing the steps, 2 runs (91 atoms): 1,304 to 3,489 s each on 16 vCPUs (AMD EPYC, Intel Xeon).", "rev-vdW-DF2 relaxation of a slab in our DFT code (80 atoms): 58 s on 16 vCPUs (Intel Xeon).", "rev-vdW-DF2 single point on a slab in our DFT code, with a search for lower electronic states, 3 runs (80 to 91 atoms): 29 to 904 s each on 16 vCPUs (AMD EPYC).", "r²SCAN+rVV10 single point on a slab in our DFT code, with a search for lower electronic states, 2 runs (80 to 91 atoms): 193 to 829 s each on 16 vCPUs (AMD EPYC, Intel Xeon).", "optB88-vdW single point on a slab in our DFT code, with a search for lower electronic states, 2 runs (80 to 91 atoms): 49 to 150 s each on 16 vCPUs (AMD EPYC).", "RPBE single point on a slab in our DFT code, with a search for lower electronic states, 2 runs (80 to 91 atoms): 52 to 56 s each on 16 vCPUs (AMD EPYC).", "searches for saddles and their ends with a learned potential, and not DFT (91 atoms): 15 s on one shared H100.", "rev-vdW-DF2 force constants of an adsorbate by finite differences in our DFT code, 2 runs (91 atoms): 664 to 842 s each on 16 vCPUs (AMD EPYC)."]}